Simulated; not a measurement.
{"formula": "Ti2Mn2Rh2GaAl", "space_group": "P-4m2", "property": "Bader charges", "method": {"name": "r²SCAN, with Bader's analysis of the density", "program": "our DFT code", "known_error": "In our tests on over 100 crystals, our DFT code's and VASP's mean charges of an element differed by 0.01 e in the median, and by about 0.3 e at most, in perchlorates, where our DFT code's match a calculation with all the electrons."}, "notes": ["A Bader charge is not an oxidation state: in a salt it's usually smaller, and in an alloy it also counts how the atoms share the space.", "Our own script averages the atoms' charges, and gives any maximum of the density on a bond between two like atoms of a non-metal or metalloid to those atoms.", "The remaining notes are on the crystal's structure and ground state.", "r²SCAN can choose the wrong magnetic order, or give one to a crystal that really has none."], "caution": "The crystal's structure or ground state is in some doubt; see the notes after the results.", "structure": {"cell": {"a": 4.416, "c": 5.873}, "sites": [["Ti", "1a", 0, 0, 0], ["Ti", "1c", 0.5, 0.5, 0.5], ["Mn", "2g", 0, 0.5, 0.2477], ["Rh", "2g", 0, 0.5, 0.7469], ["Ga", "1b", 0.5, 0.5, 0], ["Al", "1d", 0, 0, 0.5]], "relaxed_in": "r²SCAN", "starting_structure": "a calculated one from the Open Quantum Materials Database"}, "values": {"mean_charges_e": {"Ti": 1.32, "Mn": 0.06, "Rh": -1.92, "Ga": -0.17, "Al": 1.25}, "mean_basin_volumes_Å3": {"Ti": 10.0, "Mn": 13.6, "Rh": 22.0, "Ga": 14.6, "Al": 8.8}}, "ground_state": {"method": "r²SCAN", "program": "our DFT code", "energy_above_hull_meV_per_atom": 54, "magnetic_order": "antiferromagnetic"}, "notes_on_the_results": {"notes": ["The remaining notes are on the crystal's structure and ground state.", "In its magnetic order, a distortion strains the crystal by up to 0.7%, which is averaged out in the structure that is given.", "Calculated moments can open a gap as narrow as this crystal's in one that is really a metal, as r²SCAN's do in TaSe₂, though a real gap may also be wider."]}, "run_times": {"this_property": ["Our DFT code, r²SCAN single point with Bader charges (16 atoms, 8×8×8 k-mesh, spin-polarised): 2.4 min on 16 vCPUs (Intel Xeon)."]}}